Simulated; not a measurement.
{"formula": "LiErW2O8", "space_group": "P2/c", "property": "refractive index and optical absorption", "method": {"name": "r²SCAN by independent particles, moved to HSE06's gap, without excitons, local fields, phonons or spin–orbit coupling", "program": "our DFT code"}, "notes": ["If p, d or f levels of W form a band edge, spin–orbit coupling mixes them, which can brighten a weak or forbidden transition, though not one that parity forbids, and can shrink the spread between polarisations. The 4f electrons of Er are held in the core, so every transition from or to them is missing, and the real crystal can absorb light below these onsets.", "The onsets share the error of HSE06's gap. In our tests on 35 oxides of early transition metals to which it gave over 4 eV, HSE06's gap was always wider than the measured one, mostly an edge of absorption, by 1.0 eV on average.", "Coordinates of k are in the reciprocal axes of the conventional cell.", "The remaining notes are on the crystal's structure and ground state.", "Er is calculated as trivalent, with its 4f electrons held in the core, so their moment and levels are left out. Its PAW file is pslibrary's, regenerated with an added f projector that was set by agreement with VASP.", "The gap in r²SCAN is usually too narrow, but the 4f levels that are left out, above all Pr's and Tb's, can really lie inside a wide gap, and make the real one narrower still.", "The ground state's values with spin–orbit coupling are our DFT code's without it, plus the changes that VASP finds in r²SCAN, since our DFT code can't add it with our PAW files that hold 4f electrons in the core."], "structure": {"cell": {"a": 4.97, "b": 5.845, "c": 10.838, "beta": 114.23}, "sites": [["Li", "2e", 0, 0.2657, 0.25], ["Er", "2f", 0.5, 0.6892, 0.25], ["W", "4g", 0.2657, 0.181, 0.0169], ["O", "4g", 0.1513, 0.1079, 0.5964], ["O", "4g", 0.2275, 0.3739, 0.1354], ["O", "4g", 0.2848, 0.3675, 0.89], ["O", "4g", 0.35, 0.089, 0.3869]], "relaxed_in": "r²SCAN", "starting_structure": "a calculated one from the Materials Project"}, "values": {"refractive_index_at_long_wavelengths": 2.08, "electronic_permittivity": 4.33, "refractive_index_at_589_nm": 2.13, "refractive_index_at_589_nm_by_polarisation": {"along b": 2.08, "nearly perpendicular to the bc plane": 2.12, "at 9° from c": 2.19}, "birefringence_at_long_wavelengths": 0.097, "birefringence_at_589_nm": 0.105, "abbe_number": 31, "onset_of_direct_absorption_at_1_per_μm_eV": 5.28, "onset_above_band_gap_eV": 0.18, "onset_of_direct_absorption_at_10_per_μm_eV": 5.34, "direct_absorption_at_589_nm_per_μm": 0, "efficiency_of_an_ideal_solar_cell_0.5_μm_thick_by_direct_absorption_percent": 0.0}, "ground_state": {"method": "r²SCAN", "program": "our DFT code", "energy_above_hull_meV_per_atom": 0, "magnetic_order_without_4f_moments": "none"}, "notes_on_the_results": {"notes": ["Every transition is moved up by 1.06 eV, which makes the least direct gap 5.24 eV, as in HSE06. The band gap in HSE06 is 5.10 eV, and without phonons nothing is absorbed between the two.", "The transition across r²SCAN's least direct gap, at the zone-boundary point k = (0, 0.5, 0), is forbidden or nearly so: its Kane energy 2|p|²/m is under 0.01 eV. The first transition at that point whose mean Kane energy is 1 eV or more lies 0.09 eV higher.", "Some polarisation reaches 1 per μm at 5.26 eV, and at 5.36 eV all of them do, a spread of 0.09 eV. The first polarisation lies along b and the last at 10° from c, 90° apart.", "Up to 12 eV, the mean ε₂, smoothed, has peaks of 7.6 at 6.7 eV and 5.0 at 10.5 eV."], "on_the_method": {"known_error": "We have no test with 4f electrons held in the core, and in our tests on 54 other crystals with direct gaps over 1.2 eV, it missed the refractive index measured below the gap by 3% on average."}}, "run_times": {"this_property": ["Our DFT code, HSE06 single point with band energies (24 atoms, 24 k-points, bands at 5 k-points): 2.1 min on 16 vCPUs (AMD EPYC).", "Our DFT code, r²SCAN single point with independent-particle optics, 2 runs (24 atoms, 75 k-points): 41 s (1 k-point for the optics, 70 empty bands) and 8.7 min (96 empty bands) on 4 vCPUs (AMD EPYC).", "Together these used 72 vCPU-minutes."]}}